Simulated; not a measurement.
{"formula": "Cu2GeS3", "space_group": "Imm2", "property": "doping limits", "method": {"name": "r²SCAN supercells of the charged native defects, at one k-point, corrected for their size, and set against HSE06's band edges", "program": "VASP 6.6.1, with our DFT code for the band edges and the permittivity, and pydefect 0.10.1 for the correction", "known_error": "Where two crystals' limits differed by 0.75 eV or more, the one with the lower value had reached the higher measured carrier density in 26 of 26 p-type pairs, mostly against three oxides, and 36 of 47 n-type ones, and in wide gaps the limits can be too hopeful by 0.7 eV or more."}, "notes": ["A limit is the Fermi level at which the first of these native defects costs nothing, and says nothing of whether a dopant dissolves or is shallow.", "The remaining notes are on the crystal's structure and ground state.", "r²SCAN puts Cu's and Ag's filled d levels too high, so such a compound's gap is typically 0.6 to 1.1 eV too narrow, and can close."], "caution": "Some of these results are doubtful; see the notes after them.", "values": {"host_band_gap_eV": 0.65, "p_type_limit_above_valence_band_eV": -0.58, "n_type_limit_below_conduction_band_eV": -0.11, "growth_for_these_limits": "the only one that competing phases leave"}, "structure": {"cell": {"a": 3.748, "b": 11.105, "c": 5.277}, "sites": [["Cu", "4d", 0, 0.3334, 0], ["Ge", "2a", 0, 0, 0.0304], ["S", "2b", 0, 0.5, 0.2591], ["S", "4d", 0, 0.1678, 0.2562]], "relaxed_in": "r²SCAN", "starting_structure": "a calculated one from the Materials Project"}, "ground_state": {"method": "r²SCAN", "program": "our DFT code", "energy_above_hull_meV_per_atom": 11, "magnetic_order": "none"}, "notes_on_the_results": {"notes": ["The limits are from vacancies of Cu, Ge and S; interstitial Cu, Ge and S; the antisites S on Cu, S on Ge, Cu on S, Ge on Cu, Cu on Ge and Ge on S. Net charges are in brackets, with any spin. With its electrons paired, each is taken at its usual charges, or, if it has none, at growing charges of both signs, up to one that is too great for it, and beyond 4 only as far as its ions' full charges lead. Unpaired electrons are tried where one of those states has a level for them. A listed state needn't be the defect's stable one anywhere in the gap, and at a high charge may include carriers that the host traps beside it. The supercell has 54 atoms, and its images lie 11.1 Å apart. There, at one mean-value k-point, away from Γ, VASP relaxed 55 defect structures with PBEsol, and then, with r²SCAN, each defect's best at each charge that it held. A relaxation stops, often at its first step in the second functional, once it is predicted to gain under 4 meV more in the first or 8 meV in the second, and that gain is counted. One that runs out of steps may have up to 50 meV left. The size correction (after Kumagai and Oba) uses a static permittivity of 9.1 to 12.6 by axis, from our DFT code's perturbation theory with r²SCAN. That functional gives this crystal next to no gap, so the permittivity is a rough one, from a coarse k-mesh that avoids the points of high symmetry, and with the response to a field in HSE06.", "Aligned by the mean electrostatic potential, HSE06's valence-band top lies 0.62 eV below r²SCAN's, and its conduction-band bottom 0.04 eV above r²SCAN's, whose bands overlap by 0.02 eV with the supercell's settings. Since its bands meet or nearly do, r²SCAN's edges needn't be the same states as HSE06's, so whatever rests on them is rough. The chemical potentials are bounded by the crystal's competing phases, calculated in our DFT code with r²SCAN at 0 K. Any lower form of its own formula is ignored. These energies put the crystal 11 meV per atom above its competing phases of other formulas, which is within the functional's error, so it is taken as level with them, which narrows the chemical potentials' range or fixes them.", "p-type limit: −0.58 eV, counted from the valence-band top into the gap, and so inside the band. Only with the Fermi level there would Ge on Cu (3+) cost nothing. This is with chemical potentials, counted from the elements at 0 K, of −0.35 eV for Cu, 0.00 eV for Ge and −0.60 eV for S, in equilibrium with elemental Ge, solid GeS₂ from the Materials Project and solid Cu₅Ge₂S₇ (structure by analogy). The limit depends on how stable solid Cu₅Ge₂S₇ really is, for which only a predicted structure was used.", "In that growth, with the Fermi level at the valence-band top, the formation energies, in the order in which the donors would pin it, are 1.74 eV for Ge on Cu (3+), 2.26 eV for interstitial Ge (2+), 1.18 eV for interstitial Cu (+), 1.27 eV for Ge on Cu (+), 2.51 eV for interstitial Ge (+, spin 1/2) and 2.93 eV for Cu on S (+). Where a defect costs more at a greater charge, by these energies it never takes that charge with the Fermi level in the gap. Ge on Cu (3+) has 4 S at 2.31 to 2.36 Å, where Cu had 4 S at 2.27 to 2.30 Å.", "n-type limit: −0.11 eV, counted from the conduction-band bottom into the gap, and so inside the band. Only with the Fermi level there would the Cu vacancy (−) cost nothing. By HSE06's edges that is too near the edge to tell whether n-type doping is hindered. This is in the same growth. The limit depends on how stable solid Cu₅Ge₂S₇ really is, for which only a predicted structure was used.", "In that growth, with the Fermi level at the conduction-band bottom, the formation energies, in the order in which the acceptors would pin it, are 0.11 eV for the Cu vacancy (−), 1.07 eV for Cu on Ge (2−, spin 1/2), 1.95 eV for Cu on Ge (3−), 1.32 eV for the S vacancy (2−), 1.39 eV for Ge on S (2−), 2.80 eV for Cu on S (3−), 2.94 eV for the Ge vacancy (3−, spin 1/2), 4.07 eV for the Ge vacancy (4−), 2.11 eV for the Ge vacancy (2−, spin 1), 1.39 eV for Cu on S (−), 4.61 eV for interstitial S (2−), 2.41 eV for the Ge vacancy (−, spin 3/2) and 3.85 eV for interstitial S (−, spin 1/2). Where a defect costs more at a greater charge, by these energies it never takes that charge with the Fermi level in the gap. Around the Cu vacancy (−), its 4 nearest S (at first 2.27 to 2.30 Å away) move about 0.05 Å inwards.", "The S vacancy (2+), the S vacancy (+), interstitial Ge (4+), interstitial Ge (3+), S on Cu (3+), S on Cu (+), S on Cu (2+), S on Ge (2+), S on Ge (+), Cu on S (3+), Cu on S (2+) and Ge on Cu (2+) are left out, since each doesn't hold that charge here, and takes electrons from the valence band or from distant atoms. Whether a defect holds a charge was tested only in PBEsol or r²SCAN, so a state that is left out might be held with the Fermi level between r²SCAN's band edge and HSE06's. The p-type limit lies beyond r²SCAN's own band edge, so such a state could pin the Fermi level sooner. A hole or an electron in a wide orbital that is made of a band's own states is taken to move with that band's edge from r²SCAN to HSE06. The formation energies above include that change, which is 1.24 eV for Cu on S (+), 0.04 eV for the Ge vacancy (3−, spin 1/2) and 0.62 eV for the Ge vacancy (−, spin 3/2).", "Another form of this crystal is 2 meV per atom lower, so this one may be unstable to a distortion that this supercell can't hold."]}, "run_times": {"this_property": ["Our DFT code, r²SCAN single point (6 atoms, 72 k-points): 6 s on 4 vCPUs (AMD EPYC).", "Our DFT code, HSE06 single point with band energies, 2 runs (6 atoms, 135 k-points): 45 s (bands at 2 k-points) and 61 s (bands at 4 k-points) on 16 vCPUs (AMD EPYC).", "Our DFT code, HSE06 single point (6 atoms, 135 k-points): 24 s on 16 vCPUs (AMD EPYC).", "Our DFT code, r²SCAN single point with band energies (6 atoms, 243 k-points, bands at 4 k-points): 8 s on 4 vCPUs (AMD EPYC).", "Our DFT code, r²SCAN DFPT permittivity and Born charges with their ground state, stopped by an error (6 atoms, 72 k-points): 63 s on 16 vCPUs (AMD EPYC).", "Our DFT code, HSE06 DFPT permittivity and Born charges with their ground state (6 atoms, 72 k-points): 11 min on 16 vCPUs (AMD EPYC).", "Our DFT code, r²SCAN DFPT Γ-point phonons with their ground state (6 atoms, 72 k-points): 5.8 min on 4 vCPUs (AMD EPYC).", "pydefect, finite-size charge corrections, 76 runs: 2 to 4 s each on 4 vCPUs, summing to 2.6 min.", "Its runs, timed or not, include those on the perfect crystal, and any on an element, but not those behind its hull of competing phases."]}}